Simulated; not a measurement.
{"formula": "La6Mg23", "space_group": "Fm-3m", "property": "relaxed structure and formation energy", "method": {"name": "r²SCAN", "program": "dft", "known_error": "On alloys and other crystals with few anions or none in our tests, it missed measured formation enthalpies by 0.05 eV per atom and volumes by 1.5% on average. Its competing phases and elements may have used any of our builds. Put on one zero, their energies agreed within 0.13 meV per atom in nine of ten, but about one magnetic run in fifty ended in another state."}, "notes": ["A learned potential took the relaxation's first steps, and DFT finished it. No distortion of lower symmetry was looked for, except any that an order of spins or orbitals brings, so the crystal may be unstable against one.", "The hull is built from a list of measured and predicted phases of these elements, in the same method. Most of those were relaxed by a learned potential and then loosely by DFT, which in a few left the potential's cell as it was.", "The states at the Fermi level are averaged over about 0.1 eV.", "A label such as Mg1 counts that element's sites, in the structure's order.", "The formation energy is relative to double hcp La and hcp Mg.", "Our list of phases has no other structure of this formula, so none was compared."], "values": {"formation_energy_eV_per_atom": -0.113, "energy_above_hull_meV_per_atom": 22, "cohesive_energy_eV_per_atom": 2.28, "band_gap_eV": 0.0, "states_at_fermi_level_per_eV_per_atom": 0.74, "unenhanced_sommerfeld_coefficient_mJ_per_K2_per_mol_of_atoms": 1.75, "density_g_per_cm3": 2.98, "volume_Å3_per_atom": 26.72, "magnetic_order": "none", "dimensions_of_bonding": 3, "is_polar": false, "nearest_neighbours_Å": {"Mg–Mg": 2.98, "La–Mg": 3.57}, "neighbours": {"La": "12 Mg (4 at 3.57, 4 at 3.59 and 4 at 3.71 Å) and 4 La at 4.21 Å", "Mg1": "8 Mg at 3.07 Å [cube]", "Mg2": "8 Mg (4 at 2.98 and 4 at 3.19 Å) and 4 La at 3.71 Å [icosahedron]", "Mg3": "10 Mg at 3.07 to 3.55 Å and 3 La at 3.57 Å", "Mg4": "9 Mg (3 at 2.98, 3 at 3.18 and 3 at 3.19 Å) and 3 La at 3.59 Å [icosahedron]"}, "lowest_mixture_of_other_formulas": [{"formula": "LaMg3", "space_group": "Fm-3m", "share_of_atoms": 0.702, "formation_energy_eV_per_atom": -0.152, "structure_is_from": "the Materials Project"}, {"formula": "La2Mg17", "space_group": "P6_3/mmc", "share_of_atoms": 0.298, "formation_energy_eV_per_atom": -0.093, "structure_is_from": "the Materials Project"}], "energy_above_that_mixture_meV_per_atom": 22}, "structure": {"cell": {"a": 14.581}, "sites": [["La", "24e", 0.296, 0, 0], ["Mg", "4a", 0, 0, 0], ["Mg", "24d", 0, 0.25, 0.25], ["Mg", "32f", 0.1217, 0.1217, 0.1217], ["Mg", "32f", 0.3273, 0.3273, 0.3273]], "relaxed_in": "r²SCAN", "before_relaxation": {"source": "a calculated one from the Alexandria database", "space_group": "Fm-3m", "cell": {"a": 14.578}, "sites": [["La", "24e", 0.2942, 0, 0], ["Mg", "4a", 0, 0, 0], ["Mg", "24d", 0, 0.25, 0.25], ["Mg", "32f", 0.1213, 0.1213, 0.1213], ["Mg", "32f", 0.3284, 0.3284, 0.3284]]}}, "notes_on_the_results": {"notes": ["No lower state came from starting with parallel or opposed spins."]}, "run_times": {"relaxation_and_ground_state": ["The learned potential PET-MAD, first guess at the structure, which DFT may not use (29 atoms): 11 s on 4 vCPUs (AMD EPYC).", "r²SCAN single point, 2 runs (29 atoms): 22 s (4×4×4 k-mesh, light settings) and 61 s (16 k-points, spin-polarised) on 4 vCPUs (Intel Xeon).", "r²SCAN single point, 8 runs: from 14 s (29 atoms, 5×5×5 k-mesh) to 91 s (29 atoms, 4×4×4 k-mesh, spin-polarised, light settings) on 16 vCPUs (Intel Xeon), summing to 6.8 min.", "r²SCAN relaxation (29 atoms, 4×4×4 k-mesh, 4 steps): 10 s on 16 vCPUs (AMD EPYC).", "r²SCAN single point with band energies (29 atoms, 4×4×4 k-mesh, bands at 32 k-points): 40 s on 16 vCPUs (Intel Xeon).", "Together these used 2.1 vCPU-hours."]}}